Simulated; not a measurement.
{"formula": "TaNbNiPt", "space_group": "P4mm", "property": "orbital make-up of the electronic states", "method": {"name": "r²SCAN, with Löwdin's projections of the states", "program": "our DFT code", "known_error": "In our tests on 61 crystals, our DFT code and VASP agreed within 0.05 eV on a centre and 1 point on a share nine times in ten, but another choice of orbitals often changes a share by 10 to 60% of itself, and typically moves a centre by 0.1 eV, or by 0.3 for an early metal's d and 0.7 for a metal's p."}, "notes": ["Our DFT code projects the states on free atoms' orbitals, made orthogonal by Löwdin's method, and our own script averages over energy, so counts and shares are approximate.", "A shell's centre is the mean energy of the middle 80% of its filled states, over all its element's atoms, and its marks are the means around their 10% and 90% points. Its count includes its share of the bonds, so a formally empty shell has one too.", "Energies are from the Fermi level, and states are counted down to −12 eV, or −17 for Ta 5d and Nb 4d. A shell may have gaps between its marks, so its centre is a mean and needn't be a level. Weight in a distant band can pull a mark far out, and the centre too.", "Densities of states are of both spins, and are converged to about 5%, except beside narrow peaks and in dips. Those at the Fermi level are averaged over about 0.1 eV, so beside a steep edge they take in its tail.", "The rest of the states lies in shells that aren't named, such as most elements' outer s, or in no orbital, as between the atoms. Most metals' empty p shells aren't projected on, so their neighbours' counts and shares take in part of that weight.", "These states are calculated without spin–orbit coupling, which would split Pt 5d and Ta 5d."], "structure": {"cell": {"a": 3.244, "c": 5.922}, "sites": [["Ta", "1a", 0, 0, 0], ["Nb", "1b", 0.5, 0.5, 0.3037], ["Ni", "1a", 0, 0, 0.5098], ["Pt", "1b", 0.5, 0.5, 0.7634]], "relaxed_in": "r²SCAN", "starting_structure": "a calculated one from the Alexandria database"}, "values": {"filled_shells": {"Ta 5d": {"electrons_per_atom": 3.9, "centre_eV": -2.96, "lower_mark_eV": -5.6, "upper_mark_eV": -0.8}, "Nb 4d": {"electrons_per_atom": 4.3, "centre_eV": -2.65, "lower_mark_eV": -5.1, "upper_mark_eV": -0.8}, "Ni 3d": {"electrons_per_atom": 8.8, "centre_eV": -2.08, "lower_mark_eV": -3.8, "upper_mark_eV": -1.1}, "Pt 5d": {"electrons_per_atom": 8.8, "centre_eV": -4.26, "lower_mark_eV": -5.8, "upper_mark_eV": -1.7}}, "states_at_the_fermi_level_per_eV_per_atom": 0.5, "mean_states_per_eV_per_atom_in_ranges_from_the_fermi_level": {"−1.5 to 0 eV": 0.95, "−0.3 to 0 eV": 0.44, "0 to 0.3 eV": 0.71, "0 to 1.5 eV": 0.74}, "shares_at_the_fermi_level_percent": {"Nb 4d": 30, "Ta 5d": 24, "Ni 3d": 13, "Pt 5d": 8, "the rest": 24}, "states_at_the_fermi_level_per_eV_per_atom_of_its_element": {"Ta 5d": 0.47, "Nb 4d": 0.61, "Ni 3d": 0.27, "Pt 5d": 0.17}}, "ground_state": {"method": "r²SCAN", "program": "our DFT code", "energy_above_hull_meV_per_atom": 82, "magnetic_order": "none"}, "notes_on_the_results": {"notes": ["Within 1.5 eV of the Fermi level the density of states, per eV and atom and averaged over about 0.1 eV, is highest (2.01) at the lower end of that range. Within 1.5 eV of the Fermi level it is lowest (0.42) at −0.25 eV."]}, "run_times": {"this_property": ["Our DFT code, r²SCAN single point with density of states (4 atoms, 726 k-points, 4,400-point k-mesh for the density of states): 32 s on 4 vCPUs (AMD EPYC)."]}}